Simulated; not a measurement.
{"molecule": "RuCp(SiH3)(CO)", "what": "How carbonyl(cyclopentadienyl)(silyl)ruthenium ionises, takes up an electron and breaks into ions, in the gas", "formula": "C6H8ORuSi", "ligands": {"Cp": "cyclopentadienyl", "SiH3": "silyl", "CO": "carbonyl"}, "about": "Each species is calculated as one molecule in vacuum, in its lowest form found. Molecules are chosen to fill series, and some have never been made.", "note": "RuCp(SiH3)(CO) has 1 further Ru–H contact at a bonding distance (1.66 Å).", "series": ["The ions of RuCp(CO)X, in the gas", "Ions by the loss of Cp from RuCp(CO)X, in the gas", "Ions by the loss of X from RuCp(CO)X, in the gas", "Ions by the loss of CO from RuCp(CO)X, in the gas"], "method": {"program": "PySCF 2.15.1, with density fitting. Our own code converges most of its orbitals, by direct minimisation, moves the atoms, and does some of its sums in a faster order.", "structures": "Relaxed in ωB97X-D3(BJ) and def2-TZVP (def2-SVP on C and H past 12 atoms), with core potentials beyond Kr, and with diffuse s and p functions for an anion. Differences of its forces gave the harmonic vibrations. Hirshfeld's charges and spins rest on spherical, spin-restricted Hartree–Fock atoms in their ground configurations, with fractional fillings.", "search": "A neutral's shapes, conformers and spins were searched with the learned potential OrbMol-v2, and then with DFT. Each ion was relaxed in its likely spins, first in def2-SVP, from the neutral's structure, from forms that the potential proposed and, with up to 8 atoms, from stretched and bent ones. It's the lowest form that any start reached, even if its bonds changed. Other isomers weren't searched for, and may lie lower. For RuCp(SiH3)(CO)⁻ and Ru(SiH3)(CO), a low form with other bonds that the search had passed over was then tried in ωB97M-V. Whatever its spin, such a further form is given only if, with the shared terms, it's over 0.05 eV below the first in ωB97M-V, and below it in another functional too.", "energies": "Differences of single points on those structures, with all electrons and scalar relativity (X2C), in x2c-TZVPPall with diffuse s, p and d functions (on H, x2c-TZVPall with a diffuse s). Each electronic state is the lowest found in ωB97X-D3(BJ), and the other methods start from it. Open shells are unrestricted, and so is a singlet where that was found to lower it. The main method is ωB97M-V, whose VV10 term is added after convergence, and B2GP-PLYP is a double hybrid. Each species has the spin that is lowest in ωB97M-V, unless all three other functionals put another lower. PBE0, and r²SCAN more so, tend to spread a hole or an extra electron too widely, which makes such ions too stable. An anion counts only if it holds its electron, in ωB97M-V and at its own structure, since the energy of one that doesn't depends on the basis.", "shared_terms": "Every method's value includes the same spin–orbit shift, from two-component X2C with Boettger's screening, in a split-valence basis, with 30% exact and 70% non-collinear Slater exchange, whose spin part is scaled where a transition metal's spin would otherwise change. In tests that scaling itself lowered a state by up to 0.14 eV (2% of an ionisation energy), and which states had it isn't recorded. The shift can also miss much of a degenerate level's lowering, which matters most in small radicals of heavy metals. Adiabatic values and thresholds are for 0 K, with the same unscaled zero-point energies. Vertical ones have none. An affinity is positive where the anion lies below the neutral.", "neutrals_whose_search_was_refined_in_PBE0-D3(BJ)_in_dft": ["RuCp(SiH3)(CO)", "Cp", "RuCp(CO)", "SiH3", "CO"]}, "checks_against_measurements": ["On 24 measured vertical ionisation energies of transition metals' compounds (d⁰ and d¹⁰ halides and oxides, metallocenes and two carbonyls), ωB97M-V is off by a mean of 0.22 eV (2.3%), which passes the limit of 5% that was set beforehand, as do its trends. It had no case like this one, so this counts as unchecked.", "On 23 measured adiabatic ionisation energies of transition metals' compounds (small oxides, carbonyls, Cp compounds and three monofluorides), ωB97M-V is off by a mean of 0.22 eV (2.9%), which passes the limit of 5% that was set beforehand, as do its trends. It had no case like this one, so this counts as unchecked.", "On 36 measured adiabatic electron affinities of transition metals' compounds (mostly oxides and carbonyls, with only two halides), ωB97M-V is off by a mean of 0.20 eV (9.8%), which passes the limit of 12% that was set beforehand, as do its trends. It had no case like this one, so this counts as unchecked.", "On 14 measured vertical detachment energies (two thirds of them of metal halides' closed-shell anions), ωB97M-V is off by a mean of 0.13 eV (2.7%), but that is too few to judge. It gave no value for 1 more. Its mean signed error is -2.0%, and its largest is 0.22 eV. Its differences between related molecules are 17% off, and 5 of the 5 that are clearly not zero have the right sign. The other methods' mean errors are PBE0-D3(BJ) 11.1% on 14, r²SCAN-D4 15.0% on 14, B2GP-PLYP-D3(BJ) 5.4% on 14, CCSD(T) 1.2% on 14.", "On 16 measured thresholds of dissociative ionisation (of halomethanes, three hydrides and three carbonyls), ωB97M-V is off by a mean of 0.25 eV (2.1%), which passes the limit of 3% that was set beforehand, as do its trends. It had no case like this one, so this counts as unchecked.", "Vertical affinities and the other thresholds have no check of their own."], "check_of_the_search": "120 of these molecules, of up to 25 atoms, were drawn at random and calculated again from other starts, with twice the search. Of 63 main-group ones, 59 kept their ionisation energies and adiabatic affinity within 0.05 eV (about 0.5% of an ionisation energy), and in 1 a value changed by over 0.2 eV or only one search found the ion. Of 57 with a transition metal, 54 kept their ionisation energies and adiabatic affinity within 0.05 eV (about 0.5% of an ionisation energy), and in none a value changed by over 0.2 eV or only one search found the ion.", "check_in_a_second_code": "Psi4 1.11 repeated ωB97M-V's single points for 56 small molecules drawn at random, from its own first guess and with no search for the electronic state. Of 99 adiabatic ionisation energies and affinities, 88 agree within 0.02 eV (about 0.2% of an ionisation energy, or 1% of an affinity), and 9 differ by over 0.1 eV. In 8 of those Psi4's total energies are the higher, as they would be if it stopped in a higher state. The median difference is 0.3 meV. ", "doubts": ["Some of these results are doubtful; see the notes after them."], "ionisation": {"vertical_ionisation_energy": {"eV": {"ωB97M-V": 7.89, "PBE0-D3(BJ)": 7.87, "r²SCAN-D4": 7.86, "B2GP-PLYP-D3(BJ)": 8.19}, "agreement": "They agree on its sign, and span 0.33 eV (4% of ωB97M-V's).", "of_which_eV": {"spin–orbit": -0.02}}, "adiabatic_ionisation_energy": {"eV": {"ωB97M-V": 7.19, "PBE0-D3(BJ)": 7.19, "r²SCAN-D4": 7.24, "B2GP-PLYP-D3(BJ)": 7.38}, "agreement": "They agree on its sign, and span 0.19 eV (3% of ωB97M-V's).", "of_which_eV": {"zero-point": 0.03, "spin–orbit": 0.0}}, "the_ion's_relaxation_from_the_neutral's_structure_in_ωB97M-V_eV": -0.75, "the_orbital_that_is_emptied_in_ωB97M-V": {"percent_on": {"Ru 4d": 50, "C 2p": 26, "O 2p": 10, "Si 3p": 8}, "rms_radius_Å": 1.8, "without_that_electron_it_is_a": "doublet"}}, "attachment": {"vertical_electron_affinity": {"eV": {"ωB97M-V": 0.43, "PBE0-D3(BJ)": 0.59, "r²SCAN-D4": 0.69, "B2GP-PLYP-D3(BJ)": 0.49}, "agreement": "They agree on its sign, and span 0.26 eV (60% of ωB97M-V's).", "of_which_eV": {"spin–orbit": 0.0}}, "adiabatic_electron_affinity": {"the_ion_is": "rearranged", "eV": {"ωB97M-V": 1.29, "PBE0-D3(BJ)": 1.33, "r²SCAN-D4": 1.4, "B2GP-PLYP-D3(BJ)": 1.2}, "agreement": "They agree on its sign, and span 0.20 eV (16% of ωB97M-V's).", "of_which_eV": {"zero-point": 0.06, "spin–orbit": 0.0}}, "anion's_vertical_detachment_energy": {"the_ion_is": "rearranged", "eV": {"ωB97M-V": 2.22, "PBE0-D3(BJ)": 2.25, "r²SCAN-D4": 2.28, "B2GP-PLYP-D3(BJ)": 2.33}, "agreement": "They agree on its sign, and span 0.11 eV (5% of ωB97M-V's).", "of_which_eV": {"spin–orbit": -0.01}}, "the_ion's_relaxation_from_the_neutral's_structure_in_ωB97M-V_eV": -0.8, "the_extra_electron's_orbital_in_the_relaxed_anion_in_ωB97M-V": {"percent_on": {"Ru 4d": 50, "C 2p": 28, "Ru 5s": 8}, "rms_radius_Å": 1.9, "without_that_electron_it_is_a": "singlet"}, "notes": ["RuCp(SiH3)(CO)⁻ has 1 stretched or broken Ru–H bond (3.33 Å).", "A spectrum is unlikely to show the adiabatic value, since that form is so unlike the neutral, and a barrier may lie between them."]}, "breaking": {"a_threshold_is": "The least energy that an electron has to bring, for two parts at rest in their lowest forms. An ion can appear later than that, since no barrier or rate of breaking is calculated, and attachment happens only at the molecule's resonances, which aren't calculated either. A negative threshold means that the step gives out energy. To break a bond into neutrals or an ion pair, an electron usually has to excite the molecule first, which can take several eV more than the energy given. Only the breaks that are listed were calculated, and another, such as one within a ligand or the loss of H2 or HX, may need less.", "breaks": [{"parts": [{"species": "Ru(SiH3)(CO)", "name": "carbonyl(silyl)ruthenium", "spins": {"Ru(SiH3)(CO)": "doublet", "Ru(SiH3)(CO)⁺": "singlet", "Ru(SiH3)(CO)⁻": "singlet"}, "in_ωB97M-V_eV": {"adiabatic ionisation energy, to Ru(SiH3)(CO)⁺ (rearranged)": 7.04, "adiabatic electron affinity": 1.19}, "notes": ["Ru(SiH3)(CO)⁺ has 1 stretched or broken Si–H bond (2.28 Å) and 1 new Ru–H contact at a bonding distance (1.56 Å).", "In the search's def2-SVP, the lowest form with the neutral's bonds is a triplet 0.7 eV higher, which may not be a minimum."]}, {"species": "Cp", "name": "cyclopentadienyl radical", "spins": {"Cp": "doublet", "Cp⁺": "triplet", "Cp⁻": "singlet"}, "in_ωB97M-V_eV": {"adiabatic ionisation energy": 8.32, "adiabatic electron affinity": 1.78}}], "thresholds": [{"bond dissociation energy at 0 K": "RuCp(SiH3)(CO) → Ru(SiH3)(CO) + Cp", "eV": {"ωB97M-V": 4.3, "PBE0-D3(BJ)": 4.16, "r²SCAN-D4": 4.12, "B2GP-PLYP-D3(BJ)": 4.68}, "agreement": "They agree on its sign, and span 0.56 eV (13% of ωB97M-V's).", "of_which_eV": {"zero-point": -0.2, "spin–orbit": -0.01}}, {"dissociative ionisation": "e⁻ + RuCp(SiH3)(CO) → Ru(SiH3)(CO)⁺ (rearranged) + Cp + 2 e⁻", "eV": {"ωB97M-V": 11.33, "PBE0-D3(BJ)": 11.33, "r²SCAN-D4": 11.26, "B2GP-PLYP-D3(BJ)": 11.67}, "agreement": "They agree on its sign, and span 0.41 eV (4% of ωB97M-V's).", "of_which_eV": {"zero-point": -0.19, "spin–orbit": 0.0}, "dissociation_energy_of_RuCp(SiH3)(CO)⁺_into_these_in_ωB97M-V_eV": 4.15}, {"dissociative ionisation": "e⁻ + RuCp(SiH3)(CO) → Ru(SiH3)(CO) + Cp⁺ + 2 e⁻", "eV": {"ωB97M-V": 12.62, "PBE0-D3(BJ)": 12.4, "r²SCAN-D4": 12.32, "B2GP-PLYP-D3(BJ)": 12.86}, "agreement": "They agree on its sign, and span 0.54 eV (4% of ωB97M-V's).", "of_which_eV": {"zero-point": -0.12, "spin–orbit": -0.01}, "dissociation_energy_of_RuCp(SiH3)(CO)⁺_into_these_in_ωB97M-V_eV": 5.43}, {"dissociative attachment": "e⁻ + RuCp(SiH3)(CO) → Ru(SiH3)(CO)⁻ + Cp", "eV": {"ωB97M-V": 3.11, "PBE0-D3(BJ)": 2.87, "r²SCAN-D4": 2.69, "B2GP-PLYP-D3(BJ)": 2.91}, "agreement": "They agree on its sign, and span 0.42 eV (14% of ωB97M-V's).", "of_which_eV": {"zero-point": -0.23, "spin–orbit": 0.0}, "dissociation_energy_of_RuCp(SiH3)(CO)⁻_into_these_in_ωB97M-V_eV": 4.41}, {"dissociative attachment": "e⁻ + RuCp(SiH3)(CO) → Ru(SiH3)(CO) + Cp⁻", "eV": {"ωB97M-V": 2.52, "PBE0-D3(BJ)": 2.43, "r²SCAN-D4": 2.43, "B2GP-PLYP-D3(BJ)": 2.84}, "agreement": "They agree on its sign, and span 0.41 eV (16% of ωB97M-V's).", "of_which_eV": {"zero-point": -0.2, "spin–orbit": -0.01}, "dissociation_energy_of_RuCp(SiH3)(CO)⁻_into_these_in_ωB97M-V_eV": 3.81}, {"ion pair": "e⁻ + RuCp(SiH3)(CO) → Ru(SiH3)(CO)⁺ (rearranged) + Cp⁻ + e⁻", "eV": {"ωB97M-V": 9.55, "PBE0-D3(BJ)": 9.6, "r²SCAN-D4": 9.57, "B2GP-PLYP-D3(BJ)": 9.83}, "agreement": "They agree on its sign, and span 0.28 eV (3% of ωB97M-V's).", "of_which_eV": {"zero-point": -0.19, "spin–orbit": 0.0}}]}, {"parts": [{"species": "RuCp(CO)", "name": "carbonyl(cyclopentadienyl)ruthenium", "spins": {"RuCp(CO)": "doublet", "RuCp(CO)⁺": "singlet", "RuCp(CO)⁻": "triplet"}, "in_ωB97M-V_eV": {"adiabatic ionisation energy": 6.39, "adiabatic electron affinity": 1.09}}, {"species": "SiH3", "name": "silyl radical", "spins": {"SiH3": "doublet", "SiH3⁺": "singlet", "SiH3⁻": "singlet"}, "in_ωB97M-V_eV": {"adiabatic ionisation energy": 7.97, "adiabatic electron affinity": 1.45}}], "thresholds": [{"bond dissociation energy at 0 K": "RuCp(SiH3)(CO) → RuCp(CO) + SiH3", "eV": {"ωB97M-V": 3.47, "PBE0-D3(BJ)": 3.4, "r²SCAN-D4": 3.39, "B2GP-PLYP-D3(BJ)": 3.83}, "agreement": "They agree on its sign, and span 0.44 eV (13% of ωB97M-V's).", "of_which_eV": {"zero-point": -0.13, "spin–orbit": -0.01}}, {"dissociative ionisation": "e⁻ + RuCp(SiH3)(CO) → RuCp(CO)⁺ + SiH3 + 2 e⁻", "eV": {"ωB97M-V": 9.86, "PBE0-D3(BJ)": 9.9, "r²SCAN-D4": 9.98, "B2GP-PLYP-D3(BJ)": 10.2}, "agreement": "They agree on its sign, and span 0.34 eV (3% of ωB97M-V's).", "of_which_eV": {"zero-point": -0.09, "spin–orbit": -0.01}, "dissociation_energy_of_RuCp(SiH3)(CO)⁺_into_these_in_ωB97M-V_eV": 2.67}, {"dissociative ionisation": "e⁻ + RuCp(SiH3)(CO) → RuCp(CO) + SiH3⁺ + 2 e⁻", "eV": {"ωB97M-V": 11.44, "PBE0-D3(BJ)": 11.62, "r²SCAN-D4": 11.73, "B2GP-PLYP-D3(BJ)": 11.85}, "agreement": "They agree on its sign, and span 0.41 eV (4% of ωB97M-V's).", "of_which_eV": {"zero-point": -0.11, "spin–orbit": -0.01}, "dissociation_energy_of_RuCp(SiH3)(CO)⁺_into_these_in_ωB97M-V_eV": 4.26}, {"dissociative attachment": "e⁻ + RuCp(SiH3)(CO) → RuCp(CO)⁻ + SiH3", "eV": {"ωB97M-V": 2.38, "PBE0-D3(BJ)": 2.2, "r²SCAN-D4": 2.06, "B2GP-PLYP-D3(BJ)": 2.44}, "agreement": "They agree on its sign, and span 0.38 eV (16% of ωB97M-V's).", "of_which_eV": {"zero-point": -0.19, "spin–orbit": -0.01}, "dissociation_energy_of_RuCp(SiH3)(CO)⁻_into_these_in_ωB97M-V_eV": 3.67}, {"dissociative attachment": "e⁻ + RuCp(SiH3)(CO) → RuCp(CO) + SiH3⁻", "eV": {"ωB97M-V": 2.02, "PBE0-D3(BJ)": 2.08, "r²SCAN-D4": 2.12, "B2GP-PLYP-D3(BJ)": 2.59}, "agreement": "They agree on its sign, and span 0.57 eV (28% of ωB97M-V's).", "of_which_eV": {"zero-point": -0.18, "spin–orbit": -0.01}, "dissociation_energy_of_RuCp(SiH3)(CO)⁻_into_these_in_ωB97M-V_eV": 3.32}, {"ion pair": "e⁻ + RuCp(SiH3)(CO) → RuCp(CO)⁺ + SiH3⁻ + e⁻", "eV": {"ωB97M-V": 8.41, "PBE0-D3(BJ)": 8.58, "r²SCAN-D4": 8.71, "B2GP-PLYP-D3(BJ)": 8.95}, "agreement": "They agree on its sign, and span 0.54 eV (6% of ωB97M-V's).", "of_which_eV": {"zero-point": -0.14, "spin–orbit": -0.01}}]}, {"parts": [{"species": "RuCp(SiH3)", "name": "(cyclopentadienyl)(silyl)ruthenium", "spins": {"RuCp(SiH3)": "singlet", "RuCp(SiH3)⁺": "doublet", "RuCp(SiH3)⁻": "doublet"}, "in_ωB97M-V_eV": {"adiabatic ionisation energy, to RuCp(SiH3)⁺ (rearranged)": 6.42, "adiabatic electron affinity": 1.12}, "notes": ["RuCp(SiH3)⁺ has 1 new Ru–H contact at a bonding distance (1.70 Å).", "In the search's def2-SVP, the lowest form with the neutral's bonds is a doublet 0.6 eV higher, which may not be a minimum."]}, {"species": "CO", "name": "carbon monoxide", "spins": {"CO": "singlet", "CO⁺": "doublet"}, "in_ωB97M-V_eV": {"adiabatic ionisation energy": 14.21}, "notes": ["No form of CO⁻ was found that holds its electron and lies less than 1 eV above CO, in ωB97X-D3(BJ) and without zero-point energy."]}], "thresholds": [{"bond dissociation energy at 0 K": "RuCp(SiH3)(CO) → RuCp(SiH3) + CO", "eV": {"ωB97M-V": 2.65, "PBE0-D3(BJ)": 2.98, "r²SCAN-D4": 3.19, "B2GP-PLYP-D3(BJ)": 3.21}, "agreement": "They agree on its sign, and span 0.56 eV (21% of ωB97M-V's).", "of_which_eV": {"zero-point": -0.12, "spin–orbit": -0.01}}, {"dissociative ionisation": "e⁻ + RuCp(SiH3)(CO) → RuCp(SiH3)⁺ (rearranged) + CO + 2 e⁻", "eV": {"ωB97M-V": 9.06, "PBE0-D3(BJ)": 9.34, "r²SCAN-D4": 9.5, "B2GP-PLYP-D3(BJ)": 9.58}, "agreement": "They agree on its sign, and span 0.52 eV (6% of ωB97M-V's).", "of_which_eV": {"zero-point": -0.11, "spin–orbit": -0.01}, "dissociation_energy_of_RuCp(SiH3)(CO)⁺_into_these_in_ωB97M-V_eV": 1.88}, {"dissociative ionisation": "e⁻ + RuCp(SiH3)(CO) → RuCp(SiH3) + CO⁺ + 2 e⁻", "eV": {"ωB97M-V": 16.86, "PBE0-D3(BJ)": 16.95, "r²SCAN-D4": 17.02, "B2GP-PLYP-D3(BJ)": 17.24}, "agreement": "They agree on its sign, and span 0.38 eV (2% of ωB97M-V's).", "of_which_eV": {"zero-point": -0.11, "spin–orbit": -0.01}, "dissociation_energy_of_RuCp(SiH3)(CO)⁺_into_these_in_ωB97M-V_eV": 9.67}, {"dissociative attachment": "e⁻ + RuCp(SiH3)(CO) → RuCp(SiH3)⁻ + CO", "eV": {"ωB97M-V": 1.53, "PBE0-D3(BJ)": 1.86, "r²SCAN-D4": 2.03, "B2GP-PLYP-D3(BJ)": 2.2}, "agreement": "They agree on its sign, and span 0.67 eV (44% of ωB97M-V's).", "of_which_eV": {"zero-point": -0.16, "spin–orbit": -0.03}, "dissociation_energy_of_RuCp(SiH3)(CO)⁻_into_these_in_ωB97M-V_eV": 2.82}, {"ion pair": "e⁻ + RuCp(SiH3)(CO) → RuCp(SiH3)⁻ + CO⁺ + e⁻", "eV": {"ωB97M-V": 15.74, "PBE0-D3(BJ)": 15.84, "r²SCAN-D4": 15.86, "B2GP-PLYP-D3(BJ)": 16.22}, "agreement": "They agree on its sign, and span 0.48 eV (3% of ωB97M-V's).", "of_which_eV": {"zero-point": -0.16, "spin–orbit": -0.03}}]}], "notes": ["In ωB97M-V the lowest dissociative ionisation here is e⁻ + RuCp(SiH3)(CO) → RuCp(SiH3)⁺ (rearranged) + CO + 2 e⁻, at 9.06 eV. It's the lowest in the other methods too.", "Of the thresholds given, the lowest whose ion keeps its own bonds is e⁻ + RuCp(SiH3)(CO) → RuCp(CO)⁺ + SiH3 + 2 e⁻, at 9.86 eV.", "In ωB97M-V the lowest dissociative attachment here is e⁻ + RuCp(SiH3)(CO) → RuCp(SiH3)⁻ + CO, at 1.53 eV. It's the lowest in the other methods too."]}, "structures": [{"species": "RuCp(SiH3)(CO)", "spin": "singlet", "in_ωB97X-D3(BJ)": {"parts": [{"part": "Ru", "count": 1, "Hirshfeld_charge_e": 0.16}, {"part": "Cp", "count": 1, "distances_Å": {"Ru–C": [2.225, 2.225, 2.229, 2.244, 2.259]}, "Hirshfeld_charge_e": -0.03}, {"part": "SiH3", "count": 1, "distances_Å": {"Ru–Si": 2.182}, "Hirshfeld_charge_e": -0.03}, {"part": "CO", "count": 1, "distances_Å": {"Ru–C": 1.861}, "Hirshfeld_charge_e": -0.11}], "angles_degrees": {"C–Ru–Cp": [131], "C–Ru–Si": [90], "Cp–Ru–Si": [136]}, "zero_point_energy_eV": 3.24, "atoms_Å": "Ru 0.000 0.000 0.000; C 1.028 0.460 1.923; C 1.095 1.607 1.079; C -0.247 2.075 0.857; C -1.129 1.194 1.529; C -0.349 0.186 2.190; H 1.879 -0.110 2.293; H 2.006 2.077 0.710; H -0.534 2.945 0.267; H -2.216 1.266 1.538; H -0.736 -0.614 2.820; Si 0.085 -2.144 -0.399; H -1.352 -0.813 -0.530; H 0.070 -2.834 -1.725; H -0.158 -3.261 0.572; C 0.455 0.338 -1.772; O 0.741 0.588 -2.858"}}, {"species": "RuCp(SiH3)(CO)⁺", "spin": "doublet", "⟨S²⟩_in_ωB97M-V": 0.76, "spins_relaxed": ["doublet", "quartet"], "starts_relaxed": {"by the learned potential": 32, "by DFT": 3}, "in_ωB97X-D3(BJ)": {"parts": [{"part": "Ru", "count": 1, "Hirshfeld_charge_e": 0.34, "Hirshfeld_spin": 0.71}, {"part": "Cp", "count": 1, "distances_Å": {"Ru–C": [2.177, 2.209, 2.214, 2.25, 2.283]}, "Hirshfeld_charge_e": 0.32, "Hirshfeld_spin": 0.16}, {"part": "SiH3", "count": 1, "distances_Å": {"Ru–Si": 2.23}, "Hirshfeld_charge_e": 0.28, "Hirshfeld_spin": 0.06}, {"part": "CO", "count": 1, "distances_Å": {"Ru–C": 1.921}, "Hirshfeld_charge_e": 0.07, "Hirshfeld_spin": 0.07}], "angles_degrees": {"C–Ru–Cp": [129], "C–Ru–Si": [86], "Cp–Ru–Si": [124]}, "zero_point_energy_eV": 3.267, "atoms_Å": "Ru 0.000 0.000 0.000; C -0.580 -1.451 -1.665; C -1.536 -1.525 -0.612; C -0.864 -1.955 0.577; C 0.527 -2.095 0.266; C 0.701 -1.768 -1.125; H -0.786 -1.149 -2.694; H -2.604 -1.326 -0.705; H -1.335 -2.178 1.534; H 1.309 -2.436 0.945; H 1.640 -1.807 -1.677; Si -0.542 0.867 1.981; H -1.128 1.271 0.446; H -1.628 0.337 2.834; H 0.128 2.008 2.637; C 1.686 0.894 0.221; O 2.705 1.369 0.367"}}, {"species": "RuCp(SiH3)(CO)⁻", "spin": "doublet", "⟨S²⟩_in_ωB97M-V": 0.76, "starts_relaxed": {"by the learned potential": 28, "by DFT": 3}, "in_ωB97X-D3(BJ)": {"parts": [{"part": "Ru", "count": 1, "Hirshfeld_charge_e": 0.13, "Hirshfeld_spin": 0.75}, {"part": "Cp", "count": 1, "distances_Å": {"Ru–C": [2.25, 2.262, 2.271, 2.307, 2.31]}, "Hirshfeld_charge_e": -0.42, "Hirshfeld_spin": 0.11}, {"part": "SiH3", "count": 1, "distances_Å": {"Ru–Si": 2.336}, "Hirshfeld_charge_e": -0.4, "Hirshfeld_spin": 0.06}, {"part": "CO", "count": 1, "distances_Å": {"Ru–C": 1.82}, "Hirshfeld_charge_e": -0.32, "Hirshfeld_spin": 0.08}], "angles_degrees": {"C–Ru–Cp": [138], "C–Ru–Si": [87], "Cp–Ru–Si": [125]}, "zero_point_energy_eV": 3.176, "atoms_Å": "Ru 0.000 0.000 0.000; C 1.694 0.276 1.546; C 1.899 -0.967 0.883; C 0.762 -1.801 1.155; C -0.142 -1.070 1.975; C 0.430 0.230 2.209; H 2.375 1.129 1.527; H 2.772 -1.243 0.292; H 0.619 -2.821 0.797; H -1.093 -1.428 2.367; H -0.009 1.020 2.816; Si -2.137 0.944 0.005; H -2.272 2.405 -0.391; H -2.795 0.960 1.373; H -3.232 0.329 -0.838; C -0.348 -0.525 -1.708; O -0.596 -0.912 -2.786"}}], "notes_on_the_results": {"doubts": ["ωB97M-V lies 0.34 eV outside the other functionals' range for e⁻ + RuCp(SiH3)(CO) → RuCp(SiH3)⁻ + CO (and over 0.3 eV for 1 more threshold), so the main value is unsure. In smaller compounds of transition metals where it did so, CCSD(T) usually lay towards the others.", "The methods disagree on the spin of Ru(SiH3)(CO)⁻: the triplet is lower in ωB97M-V, by up to 0.03 eV. The relaxed Ru(SiH3)(CO)⁻ is taken as the singlet in every method.", "The quartet of RuCp(SiH3)⁻ lies too close to its doublet to be sure of its spin.", "In the reference determinant of B2GP-PLYP-D3(BJ), RuCp(SiH3)⁻ is a mixture of spins (⟨S²⟩ is 1.01, against 0.75 for a pure doublet), which makes B2GP-PLYP-D3(BJ) less sure."]}, "run_times": ["ωB97X-D3(BJ) relaxations of a neutral species, with its vibrations, and its single points in four functionals and with spin–orbit coupling, and its ions at that structure, its Hartree–Fock orbitals and its dipole in small fields, in PySCF, 3 runs (13 to 17 atoms): 1,189 to 1,890 s each on 8 vCPUs (AMD EPYC, Intel Xeon).", "search over the ions' shapes, conformers and spins, with the learned potential OrbMol-v2, 6 runs (4 to 17 atoms): 14 to 124 s each on 4 vCPUs (AMD EPYC, Intel Xeon).", "ωB97X-D3(BJ) relaxations of a cation, with its vibrations, and its single points in four functionals and with spin–orbit coupling, in PySCF, 3 runs (13 to 17 atoms): 786 to 1,953 s each on 8 vCPUs (AMD EPYC, Intel Xeon).", "ωB97X-D3(BJ) relaxations of an anion, with its vibrations, and its single points in four functionals and with spin–orbit coupling, in PySCF, 3 runs (13 to 17 atoms): 1,775 to 3,052 s each on 8 vCPUs (AMD EPYC).", "ωB97X-D3(BJ) relaxations of an anion, with a single point in ωB97M-V, in PySCF (17 atoms): 385 s on 8 vCPUs (AMD EPYC).", "search over shapes, conformers and spins, with the learned potential OrbMol-v2, 2 runs (7 to 15 atoms): 36 to 50 s each on 4 vCPUs (Intel Xeon).", "ωB97X-D3(BJ) relaxations of a neutral species, with its vibrations, and its single points in four functionals and with spin–orbit coupling, and its ions at that structure, its Hartree–Fock orbitals and its dipole in small fields, in PySCF, 5 runs (2 to 10 atoms): 21 to 1,362 s each on 4 vCPUs (AMD EPYC, Intel Xeon).", "ωB97X-D3(BJ) relaxations of a cation, with its vibrations, and its single points in four functionals and with spin–orbit coupling, in PySCF, 4 runs (2 to 10 atoms): 26 to 838 s each on 4 vCPUs (AMD EPYC).", "ωB97X-D3(BJ) relaxations of an anion, with its vibrations, and its single points in four functionals and with spin–orbit coupling, in PySCF, 3 runs (4 to 10 atoms): 55 to 1,238 s each on 4 vCPUs (AMD EPYC).", "ωB97X-D3(BJ) relaxations of an anion, in PySCF (2 atoms): 14 s on 4 vCPUs (AMD EPYC)."]}